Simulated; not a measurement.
{"formula": "Ca2IrPdSn4", "space_group": "Amm2", "property": "plasma frequency and Fermi velocity", "method": {"name": "r²SCAN", "program": "The DFT code and BoltzTraP2 26.3.1", "known_error": "In our tests on 28 metals, its plasma frequencies missed the measured ones by 13% in the median and were mostly too high, most of all in the magnets Fe and FeSn, at 1.7 and 2.6 times the measured."}, "notes": ["BoltzTraP2 interpolated the bands from 505 irreducible k-points. The sums over the Fermi surface are at 300 K, without spin–orbit coupling. The plasma frequency is Drude's, unscreened. All electrons are taken to have one mean free path λ, which isn't calculated. Correlations that make electrons heavier are left out."], "values": {"plasma_frequency_eV": 4.19, "rms_fermi_velocity_1e5_m_per_s": 6.46, "resistivity_times_mean_free_path_1e-16_ohm_m2": 19.1, "lowest_plasma_frequency_eV": 3.79, "highest_plasma_frequency_eV": 4.38, "resistivity_times_mean_free_path_along_best_axis_1e-16_ohm_m2": 16.7, "resistivity_times_mean_free_path_along_worst_axis_1e-16_ohm_m2": 23.6}, "structure": {"cell": {"a": 7.554, "b": 4.374, "c": 10.986}, "sites": [["Ca", "2a", 0, 0, 0], ["Ca", "2b", 0.5, 0, 0.1355], ["Ir", "2a", 0, 0, 0.2764], ["Pd", "2b", 0.5, 0, 0.8592], ["Sn", "4c", 0.2015, 0, 0.7129], ["Sn", "4c", 0.2936, 0, 0.4248]], "relaxed_in": "r²SCAN", "starting_structure": "a calculated one from the Open Quantum Materials Database"}, "ground_state": {"method": "r²SCAN", "program": "dft", "energy_above_hull_meV_per_atom": 9, "magnetic_order": "none"}, "notes_on_the_results": {"notes": ["The plasma frequency is 4.38 eV along b, 4.37 along a and 3.79 along c, with a root mean square of 4.19. On their own k-mesh, these sums have 0.37 states per eV and atom at the Fermi level.", "The resistivity times λ is 16.7 × 10⁻¹⁶ Ω m² along a, 18.1 along b and 23.6 along c, with a harmonic mean of 19.1."]}, "run_times": {"this_property": ["r²SCAN single point with band energies (8 atoms, 240 k-points, bands at 90 k-points): 46 s on 4 vCPUs (AMD EPYC).", "r²SCAN single point with band energies, 4 runs (8 atoms, 240 k-points): from 22 s (bands at 228 k-points) to 32 s (bands at 320 k-points) on 16 vCPUs, summing to 1.7 min.", "BoltzTraP2, band interpolation and Boltzmann transport, 3 runs (8 atoms, 4 bands): from 7 s (90 irreducible k-points) to 9 s (505 irreducible k-points) on 4 vCPUs (AMD EPYC), summing to 23 s.", "Together these used 31 vCPU-minutes."]}}